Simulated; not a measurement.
{"series": "Responses to fields and strains: Al0.75Sc0.25N with n Ga on cation sites, in a cell of 48 formula units, as a film at +1% strain", "what_changes": "the number n", "about": "These values are gathered from the members' own records, and the series may have further members that aren't given here. A pair of members is compared in the methods that have both. The methods disagree on it if two put it in opposite orders, each by more than any stated margin, and it's otherwise too close to tell if one is within that margin. Signs are counted likewise. A percentage is null where the mean size is within the margin. Agreement between methods doesn't show that they're right.", "quantities": [{"quantity": "the wurtzite phase's static permittivity along c", "methods_and_checks": ["DFT, for one domain at 0 K, from structures that the learned potential PET-MAD proposed. Each functional has its own relaxations. Against measurements, the static permittivity of stress-free cells in r²SCAN+rVV10 had errors of −35 to +15% (9 values) in AlN and its alloys."], "members": [{"member": "n = 0 (Al36Sc12N48)", "r²SCAN+rVV10": 12.62, "r²SCAN": 12.62, "PBEsol": 13.58, "LDA": 13.38}, {"member": "n = 4 (Al32Sc12Ga4N48)", "r²SCAN+rVV10": 12.6, "r²SCAN": 12.6, "PBEsol": 13.49, "LDA": 13.26}, {"member": "n = 8 (Al28Sc12Ga8N48)", "r²SCAN+rVV10": 12.59, "r²SCAN": 12.61, "PBEsol": 13.44, "LDA": 13.18}], "agreement": {"margin": 0.05, "all methods": {"on_each_member's_sign": {"agree": 3, "disagree": 0}, "on_each_pair's_order": {"agree": 0, "disagree": 0, "too_close_to_tell": 3}}, "r²SCAN against r²SCAN+rVV10": {"on_each_member's_sign": {"agree": 3, "disagree": 0}, "on_each_pair's_order": {"agree": 0, "disagree": 0, "too_close_to_tell": 3}, "mean_difference": 0.00667, "mean_absolute_difference_as_percent_of_the_mean_size": 0.1, "mean_absolute_difference_in_changes_between_members_as_percent_of_their_mean_size": null}, "PBEsol against r²SCAN+rVV10": {"on_each_member's_sign": {"agree": 3, "disagree": 0}, "on_each_pair's_order": {"agree": 0, "disagree": 0, "too_close_to_tell": 3}, "mean_difference": 0.9, "mean_absolute_difference_as_percent_of_the_mean_size": 7.1, "mean_absolute_difference_in_changes_between_members_as_percent_of_their_mean_size": null}, "LDA against r²SCAN+rVV10": {"on_each_member's_sign": {"agree": 3, "disagree": 0}, "on_each_pair's_order": {"agree": 0, "disagree": 0, "too_close_to_tell": 3}, "mean_difference": 0.67, "mean_absolute_difference_as_percent_of_the_mean_size": 5.3, "mean_absolute_difference_in_changes_between_members_as_percent_of_their_mean_size": null}}}, {"quantity": "the wurtzite phase's e33, in C/m²", "methods_and_checks": ["DFT, for one domain at 0 K, from structures that the learned potential PET-MAD proposed. Each functional has its own relaxations. Against measurements, the constants e of stress-free cells in r²SCAN+rVV10 had errors of −13 to +24% (14 values) in AlN and its alloys."], "members": [{"member": "n = 0 (Al36Sc12N48)", "r²SCAN+rVV10": 2.56, "r²SCAN": 2.48, "PBEsol": 2.72, "LDA": 2.87}, {"member": "n = 4 (Al32Sc12Ga4N48)", "r²SCAN+rVV10": 2.42, "r²SCAN": 2.34, "PBEsol": 2.55, "LDA": 2.69}, {"member": "n = 8 (Al28Sc12Ga8N48)", "r²SCAN+rVV10": 2.31, "r²SCAN": 2.23, "PBEsol": 2.41, "LDA": 2.54}], "agreement": {"margin": 0.015, "all methods": {"on_each_member's_sign": {"agree": 3, "disagree": 0}, "on_each_pair's_order": {"agree": 3, "disagree": 0}}, "r²SCAN against r²SCAN+rVV10": {"on_each_member's_sign": {"agree": 3, "disagree": 0}, "on_each_pair's_order": {"agree": 3, "disagree": 0}, "mean_difference": -0.08, "mean_absolute_difference_as_percent_of_the_mean_size": 3.3, "mean_absolute_difference_in_changes_between_members_as_percent_of_their_mean_size": 0.0}, "PBEsol against r²SCAN+rVV10": {"on_each_member's_sign": {"agree": 3, "disagree": 0}, "on_each_pair's_order": {"agree": 3, "disagree": 0}, "mean_difference": 0.13, "mean_absolute_difference_as_percent_of_the_mean_size": 5.3, "mean_absolute_difference_in_changes_between_members_as_percent_of_their_mean_size": 24.0}, "LDA against r²SCAN+rVV10": {"on_each_member's_sign": {"agree": 3, "disagree": 0}, "on_each_pair's_order": {"agree": 3, "disagree": 0}, "mean_difference": 0.27, "mean_absolute_difference_as_percent_of_the_mean_size": 11.1, "mean_absolute_difference_in_changes_between_members_as_percent_of_their_mean_size": 32.0}}}, {"quantity": "the wurtzite phase's d33 with its plane clamped, in pm/V", "methods_and_checks": ["DFT, for one domain at 0 K, from structures that the learned potential PET-MAD proposed. Each functional has its own relaxations. Against measurements, the constants d of stress-free cells in r²SCAN+rVV10 had errors of −22 to +28% (9 values) in AlN and its alloys."], "members": [{"member": "n = 0 (Al36Sc12N48)", "r²SCAN+rVV10": 11.45, "r²SCAN": 10.96, "PBEsol": 13.73, "LDA": 14.14}, {"member": "n = 4 (Al32Sc12Ga4N48)", "r²SCAN+rVV10": 10.5, "r²SCAN": 10.06, "PBEsol": 12.31, "LDA": 12.6}, {"member": "n = 8 (Al28Sc12Ga8N48)", "r²SCAN+rVV10": 9.77, "r²SCAN": 9.36, "PBEsol": 11.22, "LDA": 11.44}], "agreement": {"margin": 0.05, "all methods": {"on_each_member's_sign": {"agree": 3, "disagree": 0}, "on_each_pair's_order": {"agree": 3, "disagree": 0}}, "r²SCAN against r²SCAN+rVV10": {"on_each_member's_sign": {"agree": 3, "disagree": 0}, "on_each_pair's_order": {"agree": 3, "disagree": 0}, "mean_difference": -0.447, "mean_absolute_difference_as_percent_of_the_mean_size": 4.2, "mean_absolute_difference_in_changes_between_members_as_percent_of_their_mean_size": 4.8}, "PBEsol against r²SCAN+rVV10": {"on_each_member's_sign": {"agree": 3, "disagree": 0}, "on_each_pair's_order": {"agree": 3, "disagree": 0}, "mean_difference": 1.85, "mean_absolute_difference_as_percent_of_the_mean_size": 17.5, "mean_absolute_difference_in_changes_between_members_as_percent_of_their_mean_size": 49.4}, "LDA against r²SCAN+rVV10": {"on_each_member's_sign": {"agree": 3, "disagree": 0}, "on_each_pair's_order": {"agree": 3, "disagree": 0}, "mean_difference": 2.15, "mean_absolute_difference_as_percent_of_the_mean_size": 20.4, "mean_absolute_difference_in_changes_between_members_as_percent_of_their_mean_size": 60.7}}}, {"quantity": "the wurtzite phase's thickness coupling kt², in %", "methods_and_checks": ["DFT, for one domain at 0 K, from structures that the learned potential PET-MAD proposed. Each functional has its own relaxations. Against measurements, the coupling of stress-free cells in r²SCAN+rVV10 had errors of −4 to +94% (7 values) in AlN and its alloys."], "members": [{"member": "n = 0 (Al36Sc12N48)", "r²SCAN+rVV10": 20.8, "r²SCAN": 19.6, "PBEsol": 23.7, "LDA": 25.5}, {"member": "n = 4 (Al32Sc12Ga4N48)", "r²SCAN+rVV10": 18.6, "r²SCAN": 17.4, "PBEsol": 20.8, "LDA": 22.4}, {"member": "n = 8 (Al28Sc12Ga8N48)", "r²SCAN+rVV10": 16.8, "r²SCAN": 15.8, "PBEsol": 18.5, "LDA": 19.9}], "agreement": {"margin": 0.15, "all methods": {"on_each_member's_sign": {"agree": 3, "disagree": 0}, "on_each_pair's_order": {"agree": 3, "disagree": 0}}, "r²SCAN against r²SCAN+rVV10": {"on_each_member's_sign": {"agree": 3, "disagree": 0}, "on_each_pair's_order": {"agree": 3, "disagree": 0}, "mean_difference": -1.13, "mean_absolute_difference_as_percent_of_the_mean_size": 6.0, "mean_absolute_difference_in_changes_between_members_as_percent_of_their_mean_size": 5.0}, "PBEsol against r²SCAN+rVV10": {"on_each_member's_sign": {"agree": 3, "disagree": 0}, "on_each_pair's_order": {"agree": 3, "disagree": 0}, "mean_difference": 2.27, "mean_absolute_difference_as_percent_of_the_mean_size": 12.1, "mean_absolute_difference_in_changes_between_members_as_percent_of_their_mean_size": 30.0}, "LDA against r²SCAN+rVV10": {"on_each_member's_sign": {"agree": 3, "disagree": 0}, "on_each_pair's_order": {"agree": 3, "disagree": 0}, "mean_difference": 3.87, "mean_absolute_difference_as_percent_of_the_mean_size": 20.6, "mean_absolute_difference_in_changes_between_members_as_percent_of_their_mean_size": 40.0}}}, {"quantity": "the wurtzite phase's C33, in GPa", "methods_and_checks": ["DFT, for one domain at 0 K, from structures that the learned potential PET-MAD proposed. Each functional has its own relaxations. Against measurements, the stiffness of stress-free cells in r²SCAN+rVV10 had errors of −16 to +14% (19 values) in AlN and its alloys."], "members": [{"member": "n = 0 (Al36Sc12N48)", "r²SCAN+rVV10": 224.0, "r²SCAN": 226.0, "PBEsol": 198.0, "LDA": 203.0}, {"member": "n = 4 (Al32Sc12Ga4N48)", "r²SCAN+rVV10": 231.0, "r²SCAN": 233.0, "PBEsol": 207.0, "LDA": 213.0}, {"member": "n = 8 (Al28Sc12Ga8N48)", "r²SCAN+rVV10": 237.0, "r²SCAN": 238.0, "PBEsol": 215.0, "LDA": 222.0}], "agreement": {"margin": 1.5, "all methods": {"on_each_member's_sign": {"agree": 3, "disagree": 0}, "on_each_pair's_order": {"agree": 3, "disagree": 0}}, "r²SCAN against r²SCAN+rVV10": {"on_each_member's_sign": {"agree": 3, "disagree": 0}, "on_each_pair's_order": {"agree": 3, "disagree": 0}, "mean_difference": 1.67, "mean_absolute_difference_as_percent_of_the_mean_size": 0.7, "mean_absolute_difference_in_changes_between_members_as_percent_of_their_mean_size": 7.7}, "PBEsol against r²SCAN+rVV10": {"on_each_member's_sign": {"agree": 3, "disagree": 0}, "on_each_pair's_order": {"agree": 3, "disagree": 0}, "mean_difference": -24.0, "mean_absolute_difference_as_percent_of_the_mean_size": 10.4, "mean_absolute_difference_in_changes_between_members_as_percent_of_their_mean_size": 30.8}, "LDA against r²SCAN+rVV10": {"on_each_member's_sign": {"agree": 3, "disagree": 0}, "on_each_pair's_order": {"agree": 3, "disagree": 0}, "mean_difference": -18.0, "mean_absolute_difference_as_percent_of_the_mean_size": 7.8, "mean_absolute_difference_in_changes_between_members_as_percent_of_their_mean_size": 46.2}}}]}